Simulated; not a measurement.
{"formula": "LaZrCo", "space_group": "P4/nmm", "property": "magnetic ground state among collinear orders", "method": {"name": "r²SCAN", "program": "dft", "known_error": "On metals of V to Ni other than oxides and halides in our tests, it told rightly whether a magnet has a net moment or is an antiferromagnet in 82 of 96, made strong magnets' net moments 14% too large on average, and gave moments to 13 of 22 that have no magnetic order. Its competing phases and elements may have used any of our builds. Put on one zero, their energies agreed within 0.13 meV per atom in nine of ten, but about one magnetic run in fifty ended in another state."}, "notes": ["r²SCAN puts the magnetic metals Cr, Fe and Co too low in energy beside many of their compounds, so one that has been made can seem unstable, most of all where that element is among its competing phases."], "values": {"magnetic_order": "none", "kind_of_order_is_decided_in_this_method": true, "net_moment_μB_per_formula_unit": 0.0}, "structure": {"origin_choice": 2, "cell": {"a": 4.611, "c": 6.271}, "sites": [["La", "2c", 0.25, 0.25, 0.3957], ["Zr", "2a", 0.75, 0.25, 0], ["Co", "2c", 0.25, 0.25, 0.8036]], "relaxed_in": "r²SCAN", "starting_structure": "a guess, made by putting other elements into a known structure and scaling its cell"}, "ground_state": {"method": "r²SCAN", "program": "dft", "energy_above_hull_meV_per_atom": 88}, "notes_on_the_results": {"notes": ["No lower state came from starting with parallel or opposed spins."]}}